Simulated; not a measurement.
{"material": "amorphous SiO₂/largely crystalline HfO₂ with an oxide layer of 50% Ce and 50% Ti", "family": "dipole layers between amorphous silica and largely crystalline hafnia", "design": {"dopant": "Ti", "codopant": "Ce", "share": 50}, "added_cations_1e14_per_cm2": {"Ce": 3.63, "Ti": 3.63}, "method": "Learned potentials made this structure. NEP89 quenched the two films, and PET-MAD relaxed them, and then, with every mass set to 25 u, melted the middle of the stack at 5000 K, held it at 3200 K for 4.5 ps, cooled it to 1400 K in 9 ps and then to 100 K, and relaxed it. r²SCAN at 500 eV (PAW, Γ point, dipole correction) then relaxed it for up to 12 steps, towards 0.12 eV/Å. Atoms tagged 0 stayed where the potentials put them, and those tagged 2 moved as one body. The undoped stacks' and crystalline oxides' values were calculated beforehand in the DFT code, with the same PAW files. A threshold shift is the vacuum step of a blank, which is the same stack with a layer of HfO₂, less this stack's.", "check_against_measurements": "This method missed its check: for six elements, differences between mean shifts were 0.32 V off, where 0.25 was allowed and predicting no change gives 0.44. That supports a large change's direction, and not its size. The other quantities are unchecked. No measured shift was compared for Ce. Measured with Ti alone, in other stacks: about +0.25 V for 1 nm of its oxide (Maeng et al., Applied Physics Letters 96, 082905, 2010).", "limits": "There is no silicon channel, gate metal or fixed charge, and the layer was put at the interface by hand. The potentials have no explicit long-range electrostatics. PET-MAD's energies favour large dipoles more than r²SCAN's do, so it probably exaggerates differences between layers. The slab's free faces can set its gap. The melt's height is fixed by an assumed volume for each oxide, which the added thickness mostly repeats.", "note": "This is one small glass. Its step scatters from glass to glass by 0.6 to 1.2 V, depending on the layer, so only the mean of many is a prediction. A state's shares are as the DFT code divides it among the atoms, and another division would give other shares.", "zero_of_the_shifts": "The blank only adds HfO₂ to HfO₂, which should shift nothing, yet its vacuum step lies 0.26 ± 0.05 V from that of the stack with no layer, for an unknown cause. So the zero of these shifts is unsure by about that much, and those from the blank were mostly more negative than the measured ones.", "threshold_shift_of_all_cells_V": {"mean": -0.348, "standard_error": 0.055, "cells": 124, "mean_from_the_stack_with_no_layer": -0.085}, "r2SCAN": {"vacuum_step_hafnia_less_silica_eV": -0.168, "slab_gap_eV": 0.864, "highest_filled_state_shares": {"Si": 0.0, "O": 0.95, "Hf": 0.05, "Ti": 0.0, "Ce": 0.0}, "lowest_empty_state_shares": {"Si": 0.0, "O": 0.04, "Hf": 0.0, "Ti": 0.0, "Ce": 0.95}, "threshold_shift_V": -0.793, "largest_force_left_eV_per_angstrom": 0.221, "dopants": {"Ce": {"effective_coordination_number": 4.72, "oxygen_bond_angstrom": 2.233, "share_of_its_oxygens_on_Si": 0.41, "share_of_its_oxygens_on_Hf": 0.65}, "Ti": {"effective_coordination_number": 4.06, "oxygen_bond_angstrom": 1.84, "share_of_its_oxygens_on_Si": 0.5, "share_of_its_oxygens_on_Hf": 0.38}}, "Si_O_Si_bridges": 40, "oxygens_on_one_Si": 16, "O_O_bonds": 0}, "structure_from_the_learned_potentials": {"cell_angstrom": [10.5, 10.5, 29.0], "elements": "Si O Si O O Si Si O Si O O O O Si O Si O O O O Si O Si O O Si Si Si O O O O Si O O Si O O O Si O O O Si O Si O O O O O O O Si Si O O O O O O O Si Si Si O Si O O Si O O Hf Hf Hf Hf Hf O O O Hf Hf O Hf Hf O O O O O O Hf O O O O O O Hf Hf O Hf O O O O O O Hf O O O Hf O Hf O Hf Hf O O O O O Hf O Hf O O O O O Hf Hf O Hf Hf O O O O O O O O Ti O O O O O O O O Ti O Ti O O Ce O O O Ce Ce O Ti Ce O", "tags": "111100101001000000000101111000010101001010100010101100110001111111110011222122222111221121121212111112121112121222121121221212121221122121112122111111111111111111111111", "positions_angstrom": [[7.044, 4.761, 9.057], [9.215, 4.774, 16.608], [0.875, 1.851, 10.907], [8.452, 6.046, 14.198], [0.617, 8.298, 5.68], [5.634, 7.336, 8.361], [5.404, 4.423, 11.587], [6.863, 6.361, 8.811], [1.185, 7.918, 13.558], [8.092, 10.269, 7.757], [0.619, 5.64, 5.816], [4.77, 7.765, 9.646], [3.835, 1.949, 5.19], [0.667, 4.243, 6.646], [4.625, 6.351, 7.535], [8.202, 0.136, 6.162], [4.425, 3.103, 7.432], [7.179, 9.641, 5.35], [0.771, 4.534, 8.245], [8.822, 2.155, 8.391], [4.677, 1.736, 8.27], [5.691, 4.343, 9.951], [8.435, 2.931, 7.024], [2.41, 8.897, 9.652], [2.365, 4.831, 16.429], [4.456, 1.509, 11.362], [1.973, 0.451, 13.115], [1.352, 7.004, 6.276], [7.817, 1.752, 6.039], [5.42, 7.312, 5.189], [9.778, 3.491, 6.324], [8.105, 0.418, 10.292], [3.579, 0.453, 5.833], [8.261, 4.37, 10.047], [2.006, 3.444, 6.214], [3.275, 7.685, 10.284], [9.753, 10.49, 5.682], [1.272, 7.04, 7.91], [3.486, 7.942, 11.852], [5.799, 8.831, 5.755], [5.755, 0.561, 11.579], [2.869, 7.014, 5.728], [1.902, 3.076, 11.206], [7.788, 0.97, 8.805], [6.238, 1.427, 8.594], [0.658, 9.84, 6.178], [8.456, 7.466, 11.426], [2.009, 0.063, 5.623], [10.349, 6.295, 9.983], [0.725, 9.852, 7.787], [9.771, 4.361, 12.366], [6.53, 2.796, 18.051], [3.978, 0.544, 7.411], [3.627, 3.347, 6.036], [7.039, 10.462, 14.979], [1.286, 0.765, 9.789], [5.976, 8.555, 7.348], [4.214, 4.76, 5.437], [7.401, 4.099, 7.547], [0.681, 0.962, 12.264], [10.338, 8.956, 10.123], [4.067, 1.728, 9.801], [9.967, 7.584, 10.914], [1.117, 5.936, 9.06], [8.973, 3.53, 11.245], [6.795, 4.922, 12.25], [1.054, 9.726, 9.35], [0.416, 7.445, 12.218], [4.566, 9.791, 5.272], [4.319, 6.324, 5.932], [9.985, 2.52, 10.518], [2.456, 6.226, 10.004], [6.788, 4.439, 22.28], [9.376, 2.686, 23.378], [4.125, 9.688, 23.371], [8.073, 4.321, 18.252], [9.378, 9.686, 23.376], [8.229, 0.94, 23.804], [5.379, 6.187, 21.795], [2.658, 6.188, 21.99], [1.542, 4.439, 22.282], [4.803, 2.643, 14.831], [1.483, 4.357, 20.187], [0.147, 2.781, 19.586], [9.375, 6.185, 23.377], [5.42, 4.442, 23.754], [6.525, 9.014, 15.383], [8.059, 0.477, 16.193], [0.169, 7.941, 23.744], [4.77, 7.79, 18.384], [6.022, 10.098, 17.838], [1.542, 7.94, 22.274], [1.158, 6.132, 18.242], [8.228, 4.439, 23.806], [6.962, 5.925, 17.96], [0.168, 4.434, 23.752], [0.57, 4.463, 14.646], [0.941, 0.902, 19.903], [7.566, 0.907, 18.21], [1.563, 2.844, 15.709], [9.394, 7.591, 19.472], [6.791, 7.934, 22.276], [6.462, 3.634, 15.018], [2.655, 2.691, 21.994], [4.361, 4.895, 19.224], [7.953, 2.521, 12.114], [0.17, 9.267, 17.524], [0.13, 2.681, 21.796], [2.548, 4.529, 18.445], [7.91, 6.185, 21.984], [3.528, 10.236, 19.392], [5.376, 2.697, 21.795], [6.792, 0.939, 22.276], [2.655, 9.69, 21.983], [10.459, 9.45, 19.548], [5.418, 0.94, 23.743], [5.318, 9.568, 19.636], [2.953, 0.866, 17.875], [8.229, 7.932, 23.804], [6.278, 1.009, 20.036], [7.904, 2.691, 21.989], [2.978, 7.943, 23.801], [8.698, 10.301, 19.317], [4.126, 2.69, 23.38], [9.002, 2.382, 18.525], [1.539, 0.939, 22.276], [6.003, 7.395, 13.023], [2.978, 0.937, 23.802], [10.037, 2.224, 15.236], [0.127, 9.69, 21.79], [5.419, 7.939, 23.747], [4.925, 8.65, 16.527], [5.332, 2.946, 19.66], [2.978, 4.442, 23.811], [4.127, 6.19, 23.38], [5.8, 6.32, 19.432], [5.378, 9.685, 21.788], [0.292, 8.071, 14.904], [3.515, 2.542, 18.985], [6.725, 4.436, 20.145], [0.134, 6.184, 21.797], [6.54, 8.008, 20.238], [0.169, 0.934, 23.75], [7.901, 9.686, 21.994], [7.491, 0.759, 11.967], [1.194, 1.038, 16.96], [3.545, 9.975, 16.589], [1.111, 3.207, 17.86], [7.944, 10.46, 13.581], [4.21, 7.535, 15.015], [3.311, 0.841, 12.281], [1.836, 1.066, 14.572], [4.218, 5.342, 12.258], [0.073, 6.398, 19.827], [3.603, 2.298, 16.387], [4.253, 7.057, 13.28], [5.762, 0.938, 14.679], [9.521, 4.711, 19.573], [0.588, 6.088, 16.167], [4.944, 2.915, 12.086], [1.27, 7.915, 20.218], [1.858, 9.357, 13.325], [10.429, 10.384, 15.822], [8.691, 3.85, 14.602], [2.964, 3.42, 14.082], [7.555, 6.532, 12.767], [1.785, 4.605, 12.718], [2.163, 6.62, 13.796]]}, "structure_after_r2SCAN": {"cell_angstrom": [10.5, 10.5, 29.0], "elements": "Si O Si O O Si Si O Si O O O O Si O Si O O O O Si O Si O O Si Si Si O O O O Si O O Si O O O Si O O O Si O Si O O O O O O O Si Si O O O O O O O Si Si Si O Si O O Si O O Hf Hf Hf Hf Hf O O O Hf Hf O Hf Hf O O O O O O Hf O O O O O O Hf Hf O Hf O O O O O O Hf O O O Hf O Hf O Hf Hf O O O O O Hf O Hf O O O O O Hf Hf O Hf Hf O O O O O O O O Ti O O O O O O O O Ti O Ti O O Ce O O O Ce Ce O Ti Ce O", "tags": "111100101001000000000101111000010101001010100010101100110001111111110011222122222111221121121212111112121112121222121121221212121221122121112122111111111111111111111111", "positions_angstrom": [[7.043, 4.769, 9.029], [8.989, 5.005, 16.426], [0.922, 1.97, 10.822], [8.464, 6.25, 14.021], [0.617, 8.298, 5.68], [5.634, 7.336, 8.361], [5.427, 4.523, 11.525], [6.863, 6.361, 8.811], [1.176, 8.091, 13.528], [8.092, 10.269, 7.757], [0.619, 5.64, 5.816], [4.788, 7.761, 9.655], [3.835, 1.949, 5.19], [0.667, 4.243, 6.646], [4.625, 6.351, 7.535], [8.202, 0.136, 6.162], [4.425, 3.103, 7.432], [7.179, 9.641, 5.35], [0.771, 4.534, 8.245], [8.822, 2.155, 8.391], [4.677, 1.736, 8.27], [5.685, 4.344, 9.903], [8.435, 2.931, 7.024], [2.476, 8.952, 9.585], [2.33, 5.065, 16.309], [4.478, 1.592, 11.327], [1.967, 0.598, 13.068], [1.352, 7.004, 6.276], [7.817, 1.752, 6.039], [5.42, 7.312, 5.189], [9.778, 3.491, 6.324], [8.138, 0.445, 10.291], [3.579, 0.453, 5.833], [8.28, 4.414, 9.99], [2.006, 3.444, 6.214], [3.278, 7.719, 10.259], [9.753, 10.49, 5.682], [1.272, 7.04, 7.91], [3.416, 7.967, 11.828], [5.799, 8.831, 5.755], [5.758, 0.626, 11.472], [2.869, 7.014, 5.728], [1.884, 3.243, 11.124], [7.788, 0.97, 8.805], [6.238, 1.427, 8.594], [0.658, 9.84, 6.178], [8.46, 7.619, 11.289], [2.009, 0.063, 5.623], [10.378, 6.346, 9.993], [0.725, 9.852, 7.787], [9.785, 4.434, 12.275], [6.323, 3.188, 17.893], [3.978, 0.544, 7.411], [3.627, 3.347, 6.036], [7.023, 10.69, 14.852], [1.36, 0.856, 9.728], [5.976, 8.555, 7.348], [4.214, 4.76, 5.437], [7.401, 4.099, 7.547], [0.704, 1.096, 12.179], [10.427, 9.048, 10.138], [4.052, 1.811, 9.784], [10.002, 7.674, 10.88], [1.123, 5.941, 9.055], [8.99, 3.574, 11.175], [6.818, 5.068, 12.14], [1.122, 9.803, 9.334], [0.401, 7.509, 12.219], [4.566, 9.791, 5.272], [4.319, 6.324, 5.932], [10.004, 2.581, 10.441], [2.466, 6.251, 9.99], [6.568, 4.824, 22.126], [9.155, 3.071, 23.224], [3.905, 10.073, 23.217], [7.847, 4.688, 18.124], [9.157, 10.071, 23.222], [8.008, 1.324, 23.65], [5.159, 6.572, 21.641], [2.437, 6.573, 21.837], [1.321, 4.824, 22.128], [4.804, 2.884, 14.466], [1.303, 4.683, 20.024], [-0.063, 3.146, 19.425], [9.154, 6.57, 23.224], [5.199, 4.827, 23.601], [6.471, 9.271, 15.308], [7.943, 0.814, 16.066], [-0.052, 8.326, 23.59], [4.607, 8.15, 18.278], [5.561, 10.668, 17.608], [1.321, 8.324, 22.121], [1.023, 6.464, 18.07], [8.007, 4.824, 23.652], [6.753, 6.306, 17.804], [-0.052, 4.819, 23.598], [0.475, 4.662, 14.566], [0.617, 1.279, 19.839], [7.345, 1.297, 18.032], [1.562, 3.086, 15.644], [9.201, 7.953, 19.277], [6.57, 8.319, 22.122], [6.397, 3.916, 14.795], [2.434, 3.076, 21.841], [4.169, 5.246, 19.162], [7.944, 2.611, 12.043], [0.127, 9.642, 17.466], [-0.09, 3.066, 21.642], [2.41, 4.787, 18.334], [7.689, 6.57, 21.83], [3.338, 10.564, 19.184], [5.155, 3.082, 21.641], [6.571, 1.324, 22.123], [2.434, 10.075, 21.829], [10.258, 9.863, 19.459], [5.197, 1.325, 23.589], [5.13, 9.945, 19.504], [3.261, 0.999, 17.451], [8.008, 8.317, 23.65], [6.097, 1.372, 19.869], [7.684, 3.076, 21.836], [2.758, 8.328, 23.648], [8.461, 10.588, 19.019], [3.905, 3.075, 23.227], [8.77, 2.733, 18.399], [1.319, 1.324, 22.123], [5.98, 7.6, 12.874], [2.758, 1.322, 23.648], [10.064, 2.404, 15.222], [-0.093, 10.075, 21.637], [5.199, 8.324, 23.594], [4.862, 8.773, 16.374], [5.13, 3.316, 19.504], [2.757, 4.827, 23.658], [3.906, 6.574, 23.226], [5.618, 6.681, 19.327], [5.157, 10.07, 21.634], [0.265, 8.307, 14.847], [3.4, 2.871, 18.637], [6.556, 4.801, 19.982], [-0.086, 6.569, 21.644], [6.362, 8.388, 20.082], [-0.052, 1.319, 23.596], [7.681, 10.071, 21.84], [7.486, 0.839, 11.932], [1.393, 1.347, 16.912], [3.378, 9.952, 16.171], [0.866, 3.583, 17.661], [8.011, 10.548, 13.514], [4.347, 7.404, 14.999], [3.341, 1.004, 12.296], [1.798, 1.266, 14.489], [4.25, 5.431, 12.202], [-0.117, 6.786, 19.665], [3.711, 2.511, 16.048], [4.291, 7.115, 13.236], [5.837, 1.199, 14.364], [9.34, 5.091, 19.382], [0.501, 6.297, 16.055], [4.978, 3.009, 12.07], [1.054, 8.298, 20.054], [1.87, 9.502, 13.209], [10.443, 10.71, 15.804], [8.624, 4.048, 14.51], [2.854, 3.678, 13.894], [7.532, 6.719, 12.62], [1.654, 4.832, 12.62], [2.136, 6.796, 13.829]]}, "run_times": ["melt and quench of 2 cells with the learned potential PET-MAD, 64 runs (168 atoms): 2,435 to 5,540 s each on 4 vCPUs (AMD EPYC, Intel Xeon).", "r²SCAN relaxation, 128 runs (168 atoms): 388 to 6,854 s each on 16 vCPUs (AMD EPYC, Intel Xeon).", "HSE06 single point, 3 runs (168 atoms): 588 to 840 s each on 16 vCPUs (AMD EPYC)."]}